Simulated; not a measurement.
{"material": "amorphous Zr₅₁Ta₃₄Al₁₅ oxide", "family": "optical oxide films and glasses", "design": {"base": "Zr", "second": "Ta", "second_percent": 34, "third": "Al", "third_percent": 15, "fourth": null, "fourth_percent": 0}, "nominal_atomic_percent": {"Al": 4.85, "O": 67.69, "Ta": 10.99, "Zr": 16.48}, "method": "One cell of this glass, which learned potentials quenched from the melt and DFT then relaxed. One cell's values scatter about the glass's. Springs kept the hot anions from pairing. So fast a quench leaves more disorder than a real glass has, and the composition may really crystallise or unmix. VASP then calculated the cells in r²SCAN+rVV10 at one k-point, without spin. A cell counts as relaxed if no force is over 0.15 eV/Å. A learned potential proposes how the ions follow a strain or a field, and directions in which it slides are pinned. That can leave one cell's modulus a fifth too high. The moduli are Voigt's averages, an upper bound. Neighbours are counted within 1.32 times the cation's usual distance to its three nearest anions, and their means are over the cations. The mean bond length averages each kind of bond's median. The formation energy is from the elements' crystals and molecules, whose runs had their own cutoff and k-meshes, with no correction. The electrons' responses are plain r²SCAN's. The spectrum is of independent electrons on a finer mesh, with the empty bands raised by HSE06's shift. Tauc's line is fitted where α is 30,000 to 200,000 per cm, and no gap is given where it ends well below the cells' lowest transitions. The index is at 633 nm, from ε∞ in a finite field, with that spectrum's dispersion.", "check_against_measurements": {"summary": "Against measurements on dense films and bulk glasses of oxides and oxynitrides, this method's mean error, and its root-mean-square error in a change, were: density 1% low and 5% (45 cases); Young's modulus 18% low and 21% (29 cases); index 1% high and 3% (34 cases); dielectric constant κ 3% low and 37% (76 cases); Tauc gap 13% low and 23% (31 cases, and 1 with no value). Over amorphous materials of all sorts, they were 1% high and 2% for 50 bond lengths, and 1% high and 13% for 53 coordination numbers. No formation energy or thermal conductivity was compared.", "properties": {"density": {"bar": "met", "least_change_taken_as_resolved": "12%"}, "Young's modulus": {"bar": "missed, with an error in a change of 21% (23% among films), against a bar of 11% and 64% for predicting no change", "least_change_taken_as_resolved": "26%"}, "refractive index": {"bar": "missed, with an error in a change of 4.1% among films, against a bar of 3.5% and 19% for predicting no change", "least_change_taken_as_resolved": "7%"}, "dielectric constant κ": {"bar": "missed, with an error in a change of 37% (45% among films), against a bar of 15% and 90% for predicting no change", "least_change_taken_as_resolved": "57%"}, "Tauc gap": {"bar": "missed, with an error in a change of 23%, against a bar of 9% and 39% for predicting no change", "least_change_taken_as_resolved": "26%"}, "mean bond length": {"bar": "missed, with an error in a change of 2.7% among films, against a bar of 2% and 22% for predicting no change", "least_change_taken_as_resolved": "4%"}, "mean coordination number": {"bar": "missed, with an error in a change of 13% (15% among films), against a bar of 10% and 69% for predicting no change", "least_change_taken_as_resolved": "17%"}}}, "known_limit": "In the comparison with measurements, five of nine films with much La or Zr had a calculated κ of 1.6 to 1.8 times the measured one, though two of LaLuO₃ had a third too little. So a rise in κ that comes from adding either may not be real.", "atoms_in_the_cell": {"Al": 5, "O": 67, "Ta": 11, "Zr": 16}, "density_g_per_cm3": 5.984, "youngs_modulus_gpa": 122.74, "mean_coordination": 5.75, "mean_bond_length_angstrom": 2.035, "formation_energy_ev_per_atom": -3.338, "static_dielectric_constant": 18.983, "refractive_index": 2.07, "tauc_gap_ev": 4.844, "bulk_modulus_gpa": 111.994, "shear_modulus_gpa": 46.586, "electronic_dielectric_constant": 4.135, "hse06_gap_between_levels_at_gamma_ev": 4.78, "failures": [], "structure_from_the_learned_potential": {"cubic_cell_side_angstrom": 10.906, "positions_angstrom": {"Al": [[8.035, 8.463, 9.876], [8.759, 10.893, 0.863], [10.854, 0.313, 9.5], [6.998, 10.295, 7.376], [7.883, 7.361, 6.895]], "O": [[9.278, 0.629, 10.194], [1.533, 8.083, 3.113], [5.91, 7.219, 3.026], [2.526, 7.841, 0.468], [7.489, 8.697, 8.174], [8.972, 2.686, 8.184], [9.763, 8.064, 9.817], [9.057, 3.355, 3.017], [3.707, 2.797, 4.706], [4.331, 9.488, 2.185], [7.433, 7.044, 10.744], [9.961, 9.047, 4.474], [6.854, 3.734, 8.755], [4.022, 0.349, 4.662], [10.853, 1.794, 1.517], [7.628, 9.641, 0.266], [1.209, 0.046, 10.699], [1.16, 4.949, 2.576], [3.925, 10.687, 10.168], [0.39, 1.203, 6.589], [10.625, 10.049, 8.271], [7.169, 5.105, 2.921], [0.594, 4.024, 0.147], [2.067, 3.171, 6.782], [7.837, 1.499, 1.142], [0.21, 6.869, 1.201], [7.562, 3.884, 0.318], [2.786, 0.096, 7.488], [7.077, 10.225, 2.997], [5.57, 2.083, 10.341], [2.878, 5.167, 10.045], [6.611, 0.169, 5.568], [8.25, 7.956, 2.49], [6.395, 2.126, 3.441], [6.818, 0.736, 8.548], [0.853, 2.42, 4.143], [9.242, 5.226, 9.716], [3.722, 7.697, 8.692], [7.541, 8.262, 5.23], [0.554, 1.971, 9.247], [5.357, 3.845, 1.843], [9.69, 3.914, 5.956], [3.779, 5.87, 1.359], [3.588, 5.321, 7.139], [1.133, 6.965, 9.052], [1.195, 5.119, 5.217], [4.54, 1.777, 6.815], [6.693, 2.978, 5.933], [1.443, 10.669, 4.793], [5.199, 10.003, 7.599], [8.679, 10.307, 6.534], [7.35, 6.043, 8.047], [2.001, 10.751, 2.321], [0.697, 4.56, 8.436], [9.685, 6.227, 3.693], [5.34, 5.444, 10.237], [5.177, 8.169, 0.114], [9.999, 10.104, 1.878], [9.487, 0.531, 4.315], [3.262, 6.083, 3.68], [5.148, 4.903, 4.629], [1.211, 8.749, 6.842], [7.718, 5.875, 5.67], [2.871, 2.513, 0.84], [3.462, 2.815, 9.09], [9.659, 7.333, 7.044], [3.661, 8.525, 5.375]], "Ta": [[10.855, 8.092, 8.205], [2.586, 4.325, 8.335], [1.139, 2.272, 0.203], [7.332, 5.374, 9.882], [5.476, 1.77, 5.092], [3.993, 6.94, 10.346], [2.046, 6.5, 2.149], [8.084, 10.133, 4.593], [7.86, 6.594, 3.907], [7.455, 3.102, 2.187], [5.081, 5.473, 2.911]], "Zr": [[7.659, 2.097, 9.803], [0.058, 5.803, 10.325], [10.778, 2.966, 7.393], [6.332, 8.792, 1.719], [10.776, 4.245, 4.066], [7.826, 4.139, 6.948], [2.816, 9.924, 0.622], [3.117, 4.674, 5.275], [4.67, 0.905, 8.678], [2.506, 1.362, 5.866], [0.304, 0.744, 3.182], [3.423, 9.09, 7.212], [10.28, 8.216, 2.641], [3.136, 9.657, 3.83], [4.399, 3.584, 0.023], [10.73, 10.241, 6.127]]}}, "structure_relaxed_by_dft": {"cubic_cell_side_angstrom": 10.892, "positions_angstrom": {"Al": [[8.015, 8.461, 9.857], [8.758, 10.88, 0.852], [10.852, 0.306, 9.471], [6.98, 10.287, 7.355], [7.853, 7.354, 6.876]], "O": [[9.279, 0.624, 10.168], [1.535, 8.07, 3.122], [5.91, 7.209, 3.029], [2.519, 7.816, 0.482], [7.474, 8.693, 8.155], [8.964, 2.688, 8.183], [9.745, 8.076, 9.799], [9.064, 3.361, 2.998], [3.708, 2.792, 4.682], [4.32, 9.467, 2.187], [7.407, 7.045, 10.727], [9.948, 9.056, 4.463], [6.849, 3.736, 8.742], [4.016, 0.341, 4.655], [10.835, 1.779, 1.512], [7.612, 9.642, 0.255], [1.21, 0.041, 10.68], [1.164, 4.922, 2.566], [3.91, 10.668, 10.139], [0.38, 1.203, 6.568], [10.617, 10.026, 8.25], [7.16, 5.092, 2.921], [0.563, 3.978, 0.129], [2.08, 3.175, 6.785], [7.841, 1.495, 1.133], [0.211, 6.854, 1.207], [7.565, 3.895, 0.316], [2.772, 0.106, 7.484], [7.045, 10.227, 2.986], [5.571, 2.081, 10.333], [2.832, 5.168, 10.066], [6.587, 0.157, 5.562], [8.243, 7.96, 2.489], [6.409, 2.12, 3.442], [6.815, 0.74, 8.527], [0.859, 2.418, 4.149], [9.231, 5.248, 9.666], [3.723, 7.686, 8.685], [7.532, 8.253, 5.214], [0.575, 1.958, 9.212], [5.369, 3.833, 1.846], [9.678, 3.907, 5.94], [3.788, 5.857, 1.37], [3.584, 5.325, 7.153], [1.139, 6.951, 9.046], [1.194, 5.121, 5.219], [4.525, 1.781, 6.804], [6.69, 2.96, 5.927], [1.443, 10.647, 4.787], [5.188, 9.991, 7.587], [8.662, 10.296, 6.515], [7.305, 6.052, 8.028], [1.999, 10.735, 2.31], [0.685, 4.563, 8.425], [9.677, 6.231, 3.685], [5.321, 5.426, 10.217], [5.155, 8.172, 0.126], [9.985, 10.083, 1.869], [9.454, 0.555, 4.29], [3.262, 6.07, 3.685], [5.148, 4.908, 4.656], [1.214, 8.726, 6.83], [7.709, 5.868, 5.66], [2.868, 2.513, 0.868], [3.461, 2.814, 9.099], [9.631, 7.315, 7.02], [3.675, 8.506, 5.375]], "Ta": [[10.832, 8.061, 8.188], [2.576, 4.324, 8.343], [1.15, 2.232, 0.198], [7.321, 5.371, 9.858], [5.455, 1.769, 5.079], [3.992, 6.919, 10.336], [2.05, 6.483, 2.158], [8.074, 10.14, 4.578], [7.846, 6.598, 3.9], [7.452, 3.099, 2.175], [5.081, 5.463, 2.922]], "Zr": [[7.659, 2.087, 9.788], [0.073, 5.77, 10.313], [10.762, 2.965, 7.389], [6.326, 8.794, 1.719], [10.758, 4.248, 4.067], [7.81, 4.14, 6.928], [2.827, 9.896, 0.63], [3.118, 4.67, 5.29], [4.669, 0.917, 8.672], [2.501, 1.363, 5.858], [0.307, 0.747, 3.18], [3.416, 9.076, 7.212], [10.277, 8.199, 2.632], [3.122, 9.636, 3.837], [4.388, 3.574, 0.044], [10.724, 10.221, 6.122]]}}, "run_times": ["melt and quench on the learned potential PET-MAD-S 1.6 (with VASP's single points, to correct its pressure), 6 runs (99 to 102 atoms): 5,817 to 7,504 s each on 4 vCPUs (AMD EPYC).", "r²SCAN+rVV10 relaxation in VASP, 6 runs (99 to 102 atoms): 271 to 4,268 s each on 16 vCPUs (AMD EPYC, Intel Xeon).", "r²SCAN response to a field in VASP, 4 runs (99 to 102 atoms): 963 to 2,712 s each on 16 vCPUs (AMD EPYC, Intel Xeon).", "r²SCAN+rVV10 force constants in VASP, 4 runs (99 to 102 atoms): 515 to 1,458 s each on 16 vCPUs (AMD EPYC, Intel Xeon).", "r²SCAN+rVV10 elastic constants in VASP, 6 runs (99 to 102 atoms): 804 to 1,342 s each on 16 vCPUs (AMD EPYC, Intel Xeon).", "HSE06 levels in VASP, 4 runs (99 to 102 atoms): 261 to 370 s each on 16 vCPUs (AMD EPYC).", "r²SCAN optical spectrum in VASP, 4 runs (99 to 102 atoms): 584 to 1,253 s each on 16 vCPUs (AMD EPYC, Intel Xeon)."]}